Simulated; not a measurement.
{"formula": "Li3CeY2Te6", "space_group": "C2/m", "property": "effective masses", "method": {"name": "r²SCAN+rVV10 without spin–orbit coupling or phonons, as the bare bands' conductivity masses, averaged over each edge's carriers at 300 K", "program": "The DFT code and BoltzTraP2 26.3.1", "known_error": "We have no test on magnets or on bands as narrow as its holes', whose masses depend strongly on the functional, and whose real carriers often hop as small polarons."}, "notes": ["A carrier's mass is the harmonic mean over directions.", "The distance to the next band is the least at one k-point, among the states within 0.1 eV of the edge.", "A density-of-states mass is that of one band with both spins which would hold as many carriers.", "Spin–orbit coupling on its heavy atoms can change the masses markedly.", "The moments are held in their order, which a real crystal may have lost at 300 K. Another order, even of nearly the same energy, can halve or double a heavy mass.", "Values are capped at 50 mₑ. A heavier mass is only rough, and the interpolation's noise can make it far too light.", "Coordinates of k are in the reciprocal axes of the conventional cell.", "The remaining notes are on the crystal's structure and ground state.", "r²SCAN leaves the 4f electron of trivalent Ce at the Fermi level, which can make an insulator a metal. A partly filled 4f shell has several states in r²SCAN, and a calculation can end in one that is up to 0.1 eV per atom above the lowest.", "Beside the open 4f shell of trivalent Ce, Eu or Yb, the gap in r²SCAN+rVV10 usually opens at the 4f levels, and was 4 to 8 times too narrow in our tests on five oxides.", "r²SCAN+rVV10 can choose the wrong magnetic order, or give one to a crystal that really has none."], "caution": "Some of these results are doubtful; see the notes after them.", "values": {"electron_mass_mₑ": 0.51, "electron_masses_by_direction_mₑ": {"at 3° from the normal to the ab plane": 0.54, "across that direction": 0.49}, "electron_density_of_states_mass_mₑ": 0.8, "effective_density_of_conduction_states_at_300_K_per_cm3": 1.8e+19, "conduction_bottom_at": "zone-boundary point k = (0, 1, 0)", "distance_to_the_next_conduction_band_of_its_spin_eV": 0.15, "distance_to_the_conduction_bottom_of_the_other_spin_eV": 0.06, "hole_mass_mₑ": "over 50", "hole_masses_by_direction_mₑ": {"at 7° from a": "over 50", "along b": "over 50", "at 7° from the normal to the ab plane": "over 50"}, "hole_density_of_states_mass_mₑ": 21, "effective_density_of_valence_states_at_300_K_per_cm3": 2.5e+21, "valence_top_at": "zone-boundary point k = (0, 1, 0)", "distance_to_the_next_valence_band_of_its_spin_eV": 0.61, "distance_to_the_valence_top_of_the_other_spin_eV": 0.56}, "structure": {"cell": {"a": 7.589, "b": 13.146, "c": 7.467, "beta": 109.81}, "sites": [["Li", "2a", 0, 0, 0], ["Li", "4g", 0, 0.3337, 0], ["Ce", "2d", 0, 0.5, 0.5], ["Y", "4h", 0, 0.1668, 0.5], ["Te", "4i", 0.2436, 0, 0.7582], ["Te", "8j", 0.243, 0.1712, 0.2428]], "relaxed_in": "r²SCAN+rVV10", "starting_structure": "a calculated one from the Alexandria database"}, "ground_state": {"method": "r²SCAN+rVV10", "program": "dft", "energy_above_hull_meV_per_atom": 7, "magnetic_order": "ferromagnetic", "kind_of_order_is_decided_in_this_method": false}, "notes_on_the_results": {"notes": ["Holes, whose edge lies at the zone-boundary point k = (0, 1, 0): 1000 mₑ at 7° from a, 1200 along b and 1400 at 7° from the normal to the ab plane, with a harmonic mean of 1200. Their density-of-states mass, that of one band with both spins which would hold as many carriers as all their valleys do, is 21.2 mₑ. At the edge's own wavevector, the next band of its spin lies 1.27 eV lower. Among the states within 0.1 eV of the edge, that vertical distance falls to about 0.61 eV. The other spin's edge lies about 0.56 eV lower.", "HSE06 puts the valence top at Γ, so the holes' masses may differ from these.", "The gap of these bands, 0.74 eV, is well under HSE06's, 1.57, so their edges may be other states than the real ones, or have other shapes.", "The conduction band may be cerium's 4f, which r²SCAN misplaces.", "The remaining notes are on the crystal's structure and ground state.", "The magnetic order is undecided, since the lowest states are too close to rank with confidence. The spins lie 7.5 Å or more apart and hardly couple, so they would be paramagnetic at all but the lowest temperatures."]}, "run_times": {"this_property": ["r²SCAN+rVV10 single point with band energies, 7 runs (12 atoms, 120 k-points, spin-polarised): from 39 s (bands at 1 k-point) to 2.9 min (bands at 320 k-points) on 16 vCPUs (Intel Xeon), summing to 12 min.", "BoltzTraP2, band interpolation and Boltzmann transport (12 atoms, 9 bands, 584 irreducible k-points): 25 s on 4 vCPUs (AMD EPYC).", "Together these used 3.1 vCPU-hours."]}}